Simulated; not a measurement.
{"material": "amorphous C₈₄H₁₆ at 2.665 g/cm³", "nominal_atomic_percent": {"C": 84.0, "H": 16.0}, "how_its_cells_were_made": "Learned potentials (NEPs) cooled 6 melts of about 112 atoms (starting temperature 4000 K) at 35 to 140 K/ps, at the stated density. Of several coolings of each, the amorphous one of lowest energy was annealed by the learned potential PET-MAD. The amorphous ones were 4 from NEP89. VASP, in r²SCAN+rVV10 without spin, then relaxed each glass's atoms at 0 K. Springs hindered gas molecules from forming while it was hot. The density is an input. So fast a quench leaves far more dangling bonds than a real film has, and the composition may really crystallise or unmix.", "cell": "Number 2 of 4. One cell's values scatter about the glass's.", "atoms_in_the_cell": {"C": 95, "H": 18}, "structure": {"method": "A learned potential's quench, last relaxed in r²SCAN+rVV10 by our DFT code.", "cubic_cell_side_angstrom": 8.972, "positions_angstrom": {"C": [[1.01, 5.45, 1.29], [6.07, 7.89, 3.68], [0.25, 8.27, 3.16], [3.07, 0.09, 7.53], [0.38, 8.73, 5.62], [2.47, 7.16, 1.67], [6.26, 0.87, 6.96], [0.2, 4.54, 4.24], [0.5, 6.79, 3.31], [8.84, 5.84, 0.61], [4.56, 1.06, 1.71], [7.41, 7.82, 1.56], [8.53, 2.27, 2.15], [3.35, 4.58, 1.13], [6.74, 6.44, 8.58], [4.95, 7.31, 1.45], [1.9, 4.48, 0.82], [2.13, 5.23, 7.25], [5.54, 7.26, 6.52], [5.75, 0.7, 2.17], [2.03, 3.06, 6.38], [4.58, 2.62, 7.18], [3.26, 3.0, 2.93], [8.38, 8.59, 4.41], [1.42, 0.92, 1.71], [4.64, 7.6, 8.95], [8.72, 5.05, 8.32], [4.87, 8.02, 4.26], [4.35, 3.86, 3.5], [0.79, 5.57, 7.4], [1.46, 3.47, 8.81], [4.11, 3.34, 0.71], [3.35, 8.07, 8.61], [7.2, 7.65, 4.63], [2.12, 2.82, 3.87], [7.83, 6.45, 6.42], [7.43, 5.51, 7.62], [8.86, 2.32, 3.46], [8.92, 3.59, 8.85], [6.56, 4.31, 7.31], [8.46, 8.63, 1.92], [4.06, 5.45, 5.74], [7.27, 3.04, 5.07], [8.07, 3.44, 1.28], [2.44, 7.25, 6.1], [2.66, 8.86, 3.79], [2.58, 0.28, 5.06], [8.67, 0.08, 6.9], [2.92, 5.99, 6.45], [3.96, 4.09, 5.05], [3.72, 8.04, 3.44], [2.35, 3.83, 7.6], [4.53, 1.87, 5.81], [1.61, 1.82, 6.47], [2.36, 5.31, 3.33], [0.28, 6.55, 6.6], [3.72, 7.46, 2.22], [1.55, 6.23, 2.44], [8.37, 3.37, 4.37], [0.4, 0.54, 7.95], [1.79, 1.07, 7.74], [5.28, 0.68, 6.02], [7.28, 8.91, 6.87], [5.82, 2.01, 7.81], [5.63, 7.14, 8.08], [2.28, 7.58, 0.4], [5.57, 3.75, 2.71], [3.53, 2.99, 8.23], [7.56, 6.17, 4.88], [3.31, 4.49, 2.6], [3.61, 2.2, 1.72], [6.8, 3.07, 8.2], [1.47, 0.39, 3.07], [6.3, 5.31, 5.0], [4.95, 3.28, 5.87], [1.32, 0.97, 5.32], [5.52, 3.55, 1.32], [6.37, 3.94, 5.8], [2.38, 1.63, 1.13], [7.5, 6.43, 1.0], [1.59, 4.27, 4.08], [8.73, 5.85, 4.05], [3.24, 8.48, 6.1], [8.9, 1.03, 1.38], [1.1, 7.46, 5.98], [8.45, 1.17, 8.89], [6.07, 8.2, 2.08], [4.72, 8.33, 5.74], [2.49, 3.58, 5.1], [6.71, 3.4, 0.66], [8.2, 2.54, 8.13], [5.25, 6.02, 5.76], [6.93, 7.68, 6.17], [1.11, 1.62, 3.95], [2.24, 2.12, 8.76]], "H": [[5.93, 5.16, 4.0], [7.91, 0.6, 4.31], [3.65, 1.75, 5.21], [5.55, 4.62, 7.6], [1.3, 7.55, 8.9], [6.39, 1.31, 2.79], [3.86, 0.79, 7.66], [2.86, 5.96, 4.04], [4.11, 0.31, 1.09], [7.01, 5.71, 1.67], [8.18, 4.3, 1.94], [3.82, 5.44, 0.65], [6.55, 3.76, 3.14], [6.89, 2.04, 4.89], [8.5, 2.43, 7.09], [7.51, 0.62, 8.88], [5.52, 1.5, 8.73], [5.3, 6.28, 1.53]]}}, "density": {"method": "It's an input.", "g_per_cm3": 2.66}, "pressure": {"method": "The static pressure at that density, in r²SCAN+rVV10 by our DFT code.", "known_error": "It was within 1.5 GPa of VASP's in 19 films. It depends on the quench, and isn't a prediction of a deposited film's stress.", "caution": "Some of these results are doubtful; see the notes after them.", "gpa": 14.4, "notes_on_the_results": {"caution": ["At this density the quenched network is strongly compressed, so the values below aren't those of a film that is free of stress."]}}, "thermal_conductivity": {"method": "Calculated by the harmonic theory of Allen and Feldman, in r²SCAN+rVV10 without spin, by our plane-wave PAW DFT code. That relaxed the cell's atoms again at its volume, to 0.003 eV/Å, and found its force constants by perturbation theory, at 500 eV and the k-point (¼, ¼, ¼). They were interpolated to 4×4×4 wavevectors. The long-ranged forces of the Born charges are left out in this cell, where the filled and empty levels at that k-point, which may be a defect's, lie within 0.5 eV, and the levels there are smeared by 0.05 eV. A mode's diffusivity sums its couplings to the others by the heat flux, and we gave that sum's delta function a Gaussian's standard deviation of 2.9 meV, which is four spacings of the lower half of the modes. The modes have Bose–Einstein statistics, and the structure is frozen at every temperature. Anharmonicity, the long free paths of sound waves, any electrons' heat and a film's interfaces are left out.", "known_error": "It failed its check, and can read far too low. For 17 films of silicon nitride, silicon and carbon at room temperature, it gave a median 0.7 of the measured value, and 0.4 to 1.0 for eight in ten. It told them apart no better than one constant does. Hydrogenated silicon came out at a third of the measured value, and a bulk diamond-like carbon at under a tenth. Three carbon films read 0.8 to 1.5 at room temperature, and 0.4 to 0.9 at 100 K.", "cautions": ["Some of these results are doubtful; see the notes after them."], "at_300_k_w_per_m_k": 1.81, "along_x_y_and_z_at_300_k_w_per_m_k": [2.07, 1.61, 1.76], "by_temperature_w_per_m_k": {"100 K": 0.423, "150 K": 0.796, "200 K": 1.17, "250 K": 1.52, "300 K": 1.81, "400 K": 2.27, "500 K": 2.57, "600 K": 2.77}, "notes_on_the_results": {"cautions": ["In this cell, halving or doubling the Gaussian changes the value at 300 K by 13%.", "In this cell, halving or doubling the Gaussian changes the value at 100 K by 40%."]}}, "notes_on_the_results": {"remarks": ["2 of the 6 melts ended with crystallites or stacked layers, and are left out."]}, "run_times": ["r²SCAN+rVV10 relaxation, perturbation theory and Allen–Feldman sums in our DFT code (113 atoms): 369 s on 16 vCPUs (AMD EPYC)."]}